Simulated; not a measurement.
{"property": "adsorption energy beyond DFT", "adsorbate": "GaMe3", "adsorbate_name": "trimethylgallium", "adsorbate_formula": "C3H9Ga", "surface": "bare monoclinic HfO₂(-111)", "series": ["Adsorption of compounds of Ga on bare monoclinic HfO₂(-111), changing the ligands", "Adsorption of the compounds MMe3 on bare monoclinic HfO₂(-111), changing the central atom M", "Adsorption of GaMe3 on bare oxides, changing the oxide", "Adsorption of GaMe3 on bare HfO₂, changing its form and face", "Adsorption of GaMe3 on monoclinic HfO₂(-111), changing how the surface is ended"], "definition": "The energy of the slab with one adsorbate, less those of the relaxed clean slab and the free adsorbate, so that a negative one means binding. It has no zero-point, thermal or spin–orbit term.", "slab": "The slab was cut from the bulk crystal, with 3 trilayers, of which the lowest is held. Its back is bare and relaxed. Its cell has 72 O and 36 Hf, and one adsorbate on one side, which is 0.76 per nm².", "structures": "A value beyond DFT is from single points on r²SCAN+rVV10's lattice and structures, and not at its own minimum. The structure with the adsorbate is the lowest found in which it stays whole, from poses that learned potentials proposed. Its Ga is bonded to 1 O of the surface; 1 of its C is bonded to 1 Hf of the surface.", "methods": {"RPA": "Exact exchange and the RPA's correlation on PBEsol's orbitals, with PAW, cutoffs of 570 eV for the orbitals and 200 eV for the response, and the DFT code's own corrections for that cutoff and for the mesh. It takes the whole slab, without spin, in a cell 24 Å high, with the Γ point, and the free adsorbate in a box. rSE adds renormalised single excitations.", "the functionals": "Plane-wave PAW DFT, with a dipole correction and Gaussian smearing of 0.01 eV, extrapolated to none. r²SCAN+rVV10 relaxed the slabs at a cutoff of 570 eV with the Γ point. rev-vdW-DF2, RPBE-D3, HSE06-D3 and ωB97M-V are self-consistent single points on those structures, at 510 eV (570 for ωB97M-V). D3 is the dftd3 library's, with zero damping for RPBE and Becke–Johnson damping for HSE06. The free adsorbate is in a box, at Γ, relaxed from a conformer that the learned potential OrbMol chose. The DFT code's cutoffs are the middle of a smooth edge, and its single points have its search for lower electronic states. The slab's runs have no spin, and that with the adsorbate was tested for a magnetic state."}, "known_errors": {"beyond DFT": "This sort of face and adsorbate is unchecked against measurements. Against 13 measured energies of small molecules on bare TiO₂, RPA+rSE erred by 0.23 eV (29%) on average, nearly all by binding too strongly, which missed our marks; RPA erred by 0.06 eV (8%) on average, which met our marks; r²SCAN+rVV10 erred by 0.14 eV (18%) in the same cases. rSE can overshoot in bonds to a metal with an empty d shell. In 76 adsorptions on covalent faces, mostly weak ones (with a median of 0.4 eV), correcting a cluster to CCSD(T) moved RPA+rSE by 0.03 eV (6%) on average, and the RPA alone lay 0.09 eV (17%) from the result. In tests of convergence alone, a finer mesh or a higher response cutoff moved the RPA by 0.01 eV (1%) on average.", "the functionals": "Against 25 measured energies of small molecules on bare MgO, TiO₂ and ZnO, r²SCAN+rVV10 passed our check. It missed them by 0.12 eV on average (20% of their mean), always binding too strongly, and changes between like cases by 0.08 eV (23%). The other methods' errors in the energies were 9% in rev-vdW-DF2, 17% in RPBE-D3, 24% in HSE06-D3 and 19% in ωB97M-V. None of those adsorbates had Ga, so this case counts as unchecked. In 76 adsorptions of molecules on silicon and, less often, its oxide and nitride, mostly weak ones, the mean differences from our values corrected to CCSD(T) were 8% (0.05 eV) for r²SCAN+rVV10, 10% for rev-vdW-DF2, 12% for ωB97M-V, 15% for RPBE-D3 and 17% for HSE06-D3. In 70 random cases, two searches that were at least as thorough as this one differed by over 0.05 eV in five (by up to 1.2 eV, or about 50%), and in a sixth only one of them found a minimum with the molecule whole. So a lower structure is missed in a few per cent or more. In 25 cases, 1.3 to 2 times the area moved the energy by 0.02 eV on average (1%), and 0.19 at most. In 27 cases on nine crystalline faces, a slab half as thick again moved it by 0.01 eV on average (1%) and 0.08 at most, but on rutile TiO₂(110) the thickness moved it by up to 0.3 eV (12%)."}, "adsorption_energy_eV": {"RPA+rSE": -1.56, "RPA": -1.35, "r²SCAN+rVV10": -1.6, "rev-vdW-DF2": -1.21, "RPBE-D3": -1.09, "HSE06-D3": -1.68, "ωB97M-V": -1.62}, "agreement": "All the methods agree on the sign.", "parts_of_RPA+rSE_eV": {"without_correlation": -0.2, "RPA_correlation": -1.15, "single_excitations": -0.21}, "structure": {"about": "In Å, from the slab's nearest atom, with z along the outward normal.", "cell_ang": [[11.87, 0.0, 0.0], [-4.945, 11.033, 0.0], [0.0, 0.0, 30.0]], "adsorbate": ["Ga -0.71 -0.38 1.77", "C 0.65 0.26 3.03", "H 0.31 0.20 4.06", "H 0.91 1.30 2.82", "H 1.56 -0.33 2.94", "C -1.39 -2.25 1.80", "H -0.79 -2.90 1.16", "H -2.45 -2.29 1.51", "H -1.34 -2.70 2.80", "C -2.29 0.99 1.72", "H -2.63 0.61 2.69", "H -2.04 2.04 1.88", "H -3.22 0.96 1.13"], "nearest_atoms_of_the_slab": ["O 0.00 0.00 0.00", "O -0.17 -2.42 -1.23", "Hf -1.64 0.97 -0.83", "O -2.77 -0.96 -0.65", "O -2.73 2.88 -0.51", "Hf -2.19 -2.99 -1.14", "O -0.95 -4.74 -0.93", "O -3.39 -4.54 -0.46", "O -3.42 1.05 -2.14", "Hf -4.65 -0.53 -1.47", "O -0.30 2.60 -0.89", "Hf 0.95 -4.21 -1.47", "O -5.78 1.26 -1.17", "Hf -4.59 2.94 -1.45", "O 2.88 -0.86 -0.47", "Hf 1.05 -0.78 -1.52", "O -5.67 3.74 -0.01", "Hf -1.53 4.39 -1.18"]}, "run_times": ["the RPA on PBEsol's orbitals, in the DFT code (121 atoms): 80 s on one H200.", "the RPA on PBEsol's orbitals, in the DFT code (108 atoms): 78 s on one H100.", "the RPA on PBEsol's orbitals, for the free adsorbate, in the DFT code (13 atoms): 46 s on one H100."]}